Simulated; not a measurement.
{"formula": "Y3GeS2", "space_group": "P-3m1", "property": "orbital make-up of the electronic states", "method": {"name": "r²SCAN, with Löwdin's projections of the states", "program": "our DFT code", "known_error": "In our tests on 61 crystals, our DFT code and VASP agreed within 0.05 eV on a centre and 1 point on a share nine times in ten, but another choice of orbitals often changes a share by 10 to 60% of itself, and typically moves a centre by 0.1 eV, or by 0.3 for an early metal's d and 0.7 for a metal's p."}, "notes": ["Our DFT code projects the states on free atoms' orbitals, made orthogonal by Löwdin's method, and our own script averages over energy, so counts and shares are approximate.", "A shell's centre is the mean energy of the middle 80% of its filled states, over all its element's atoms, and its marks are the means around their 10% and 90% points. Its count includes its share of the bonds, so a formally empty shell has one too.", "Energies are from the Fermi level, and states are counted down to −17 eV. A shell may have gaps between its marks, so its centre is a mean and needn't be a level. Weight in a distant band can pull a mark far out, and the centre too.", "Densities of states are of both spins, and are converged to about 5%, except beside narrow peaks and in dips. Those at the Fermi level are averaged over about 0.1 eV, so beside a steep edge they take in its tail.", "The rest of the states lies in shells that aren't named, such as most elements' outer s, or in no orbital, as between the atoms. Most metals' empty p shells aren't projected on, so their neighbours' counts and shares take in part of that weight.", "The d shell of Y is wide enough to take in part of the neighbours' states, so its weight in the filled states and at the Fermi level can be too high."], "caution": "The crystal's structure or ground state is in some doubt; see the notes after the results.", "structure": {"cell": {"a": 4.023, "c": 9.779}, "sites": [["Y", "1a", 0, 0, 0], ["Y", "2d", "1/3", "2/3", 0.3361], ["Ge", "1b", 0, 0, 0.5], ["S", "2d", "1/3", "2/3", 0.8412]], "relaxed_in": "r²SCAN", "starting_structure": "a calculated one from the Materials Project"}, "values": {"filled_shells": {"Y 4d": {"electrons_per_atom": 2.0, "centre_eV": null, "lower_mark_eV": null, "upper_mark_eV": -0.5}, "Ge 4s": {"electrons_per_atom": 1.3, "centre_eV": -8.1, "lower_mark_eV": -8.6, "upper_mark_eV": -7.0}, "Ge 4p": {"electrons_per_atom": 3.2, "centre_eV": -1.68, "lower_mark_eV": -2.8, "upper_mark_eV": -0.6}, "S 3p": {"electrons_per_atom": 4.7, "centre_eV": -5.18, "lower_mark_eV": -6.1, "upper_mark_eV": -4.3}}, "states_at_the_fermi_level_per_eV_per_atom": 0.29, "mean_states_per_eV_per_atom_in_ranges_from_the_fermi_level": {"−1.5 to 0 eV": 0.34, "−0.3 to 0 eV": 0.27, "0 to 0.3 eV": 0.33, "0 to 1.5 eV": 0.45}, "shares_at_the_fermi_level_percent": {"Y 4d": 74, "Ge 4p": 10, "S 3p": 8, "the rest": 7}, "states_at_the_fermi_level_per_eV_per_atom_of_its_element": {"Y 4d": 0.43, "Ge 4s": 0.004, "Ge 4p": 0.18, "S 3p": 0.069}}, "ground_state": {"method": "r²SCAN", "program": "our DFT code", "energy_above_hull_meV_per_atom": 64, "magnetic_order": "none"}, "notes_on_the_results": {"notes": ["Part of Y 4d lies far down, among the s bands, which pull its lower mark down to −9.7 eV, and can pull its centre too, which comes out at −3.37 eV, so neither is given as a value.", "Within 1.5 eV of the Fermi level the density of states, per eV and atom and averaged over about 0.1 eV, is highest (0.61) at the upper end of that range. Within 1.5 eV of the Fermi level it is lowest (0.26) at −0.25 eV.", "The remaining notes are on the crystal's structure and ground state.", "The crystal lies 64 meV per atom above another structure of this formula, one built by analogy with a form of Ce₃GeS₂, in space group Immm."]}, "run_times": {"this_property": ["Our DFT code, r²SCAN single point with density of states (6 atoms, 400 k-points, 2,527-point k-mesh for the density of states): 10 s on 16 vCPUs (AMD EPYC)."]}}